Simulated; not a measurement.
{"step": "CHCHO* → HCO* + CH*", "face": "Ru(10-15)", "about": "Part of a network of reactions for the thermal atomic layer deposition of Ru on itself. The slab was cut from the crystal at rev-vdW-DF2's lattice (a = 2.711, c = 4.276 Å), and is 7.2 Å thick, with its lowest 50% of atoms held. It has narrow (0001) terraces, between steps of both close-packed sorts. In rev-vdW-DF2's tests of this slab with Cl, CO and an adatom, a finer k-mesh than the energies' moved an energy of adsorption by up to 0.01 eV (0.6%), a wider cell (where the site was the same) by 0.01 eV (0.6%), and more held layers by 0.13 eV (7.0%), where the percentages are of those energies' mean size.", "method": "Plane-wave PAW DFT in our DFT code. rev-vdW-DF2 made the structures and vibrations, from starts that learned potentials proposed, and r²SCAN+rVV10, optB88-vdW and RPBE are single points on those structures. optB88-vdW is close kin to rev-vdW-DF2, so their agreement shows little, and RPBE has no dispersion, so it binds large fragments too weakly. A star marks what is adsorbed. Each fragment is alone in its cell on a clean face, where a film that grows is crowded and rough. Energies are electronic, with no zero-point energy unless they say so. The slab is Ru80, with its lowest 40 atoms held, in a cell of 1.35 nm² by 22.5 Å, with a dipole correction. Its k-mesh is 2×2 shifted for structures and 3×3 for energies, which are extrapolated from a Gaussian smearing of 0.2 eV. Each energy had a search for lower electronic states. rev-vdW-DF2's also tested for a magnet, and the other methods have spin only where it found one. Wavenumbers are with the slab held still, so by the reduced mass the stretch of a bond to one of its atoms is too low, by up to about half where that atom is much the lighter. Reactants and products are each at their lowest found, and apart, from runs that aren't among those timed here. Atoms count as bonded within 1.22 times the sum of their covalent radii plus 0.1 Å, and hollows of different stacking aren't told apart.", "search": "The learned potential PET-MAD began 18 scans and 40 guesses with the bonds half made, and refined the lowest, which it also tried at 24 other places. Another learned potential climbed from 32 copies of the lowest tops. DFT tried 2 of the lowest paths, and a lower one may exist. Moves between sites and conformers are taken to be faster than the step. One calculator jumped between all these structures, which is the likely cause of any warning on its trajectory's energy.", "known_errors": ["Against 15 barriers of small molecules on Ru, Rh, Ir and NiAl, derived from measurements (three are those of functionals that match molecular beams, one of them RPBE), the mean absolute error was 0.41 eV (46% of the mean size) in rev-vdW-DF2, 0.50 (55%) in r²SCAN+rVV10, 0.35 (39%) in optB88-vdW and 0.16 (18%) in RPBE. On average rev-vdW-DF2 put the 7 from the gas 0.56 eV (77%) too low, the 5 splittings on the surface 0.29 eV (31%) too low and the 3 recombinations 0.28 eV (22%) too high. In rev-vdW-DF2, 29 differences between them of over 0.2 eV (0.87 on average) were 58% off, and 86% had the right sign. So rev-vdW-DF2 missed our pass mark (0.2 eV and 25%, with differences under 50% off and 85% right in sign). RPBE met it. Trends between faces are barely tested. No measured case had a halogen, a precursor or a large ligand, or was on Mo or a silicide.", "A random 162 steps were searched again on PET-MAD alone, about three times as hard and from another seed. In rev-vdW-DF2 its top was over 0.1 eV lower (about 14% of a typical barrier) in 24, and that much higher in 11. Only 10 of the lower ones were converged saddles that lead to the products, and those were at most 0.5 eV lower.", "As a test of the program alone, VASP made r²SCAN+rVV10 single points on the same structures for 1099 steps of smaller fragments without spin. Its barriers differed from our DFT code's by a mean 0.004 eV (0.6% of their mean size), and by at most 0.03."], "outcome": "The top is a saddle that was converged on DFT's forces, with a negative curvature along its mode. DFT relaxations from its two sides gave the structures before and after it. Those could stop at 0.05 eV/Å, so either may be a shelf and no true minimum.", "top_above_the_reactants_eV": {"rev-vdW-DF2": 0.78, "r²SCAN+rVV10": 0.92, "optB88-vdW": 0.81, "RPBE": 0.56, "range": "0.36 eV, 47% of their mean size (0.14 eV without RPBE)"}, "reaction_energy_eV": {"rev-vdW-DF2": -0.46, "r²SCAN+rVV10": -0.54, "optB88-vdW": -0.28, "RPBE": -0.34, "range": "0.26 eV, 64% of their mean size (0.26 eV without RPBE)", "signs": "agree"}, "rates": {"about": "By transition-state theory, at kT/h over the highest in free energy of the top and the two sides, with no tunnelling, diffusion or count of equivalent paths. Where two fragments meet, a constant is per site, and is to be multiplied by both coverages. The adsorbate's atoms vibrate harmonically on a rigid slab, with imaginary modes and those under 50 cm⁻¹ raised to that, which understates the entropy of what is loosely bound.", "°C": [200, 300, 400], "forward": {"rev-vdW-DF2_zero_point_change_to_the_top_eV": -0.09, "rev-vdW-DF2_prefactor_over_the_top_at_300_°C_per_s": "6.9e+12", "log10_rate_constant_per_s": {"rev-vdW-DF2": [5.4, 6.7, 7.7], "r²SCAN+rVV10": [3.9, 5.5, 6.7], "optB88-vdW": [5.2, 6.5, 7.5], "RPBE": [7.8, 8.8, 9.4], "range": [3.9, 3.3, 2.7], "range_without_RPBE": [1.5, 1.2, 1.0]}}, "backward": {"rev-vdW-DF2_zero_point_change_to_the_top_eV": 0.07, "rev-vdW-DF2_prefactor_over_the_top_at_300_°C_per_s": "7.8e+12", "log10_rate_constant_per_s": {"rev-vdW-DF2": [-1.0, 1.4, 3.1], "r²SCAN+rVV10": [-3.4, -0.6, 1.4], "optB88-vdW": [0.6, 2.8, 4.3], "RPBE": [2.6, 4.4, 5.7], "range": [6.0, 5.0, 4.3], "range_without_RPBE": [4.0, 3.4, 2.9]}}}, "in_rev-vdW-DF2": {"apart": {"CHCHO*": "C to 2 Ru; C to 1 Ru; O to 2 Ru", "CH*": "C to 4 Ru", "HCO*": "C to 3 Ru; H to 1 Ru; O to 2 Ru"}, "along_the_path": {"before": {"eV_against_the_top_on_the_structures_mesh": -0.58, "parting_C1–C3_Å": 1.42, "bonded": "C to 2 Ru; C to 1 Ru; O to 1 Ru"}, "top": {"eV_against_the_top_on_the_structures_mesh": 0.0, "parting_C1–C3_Å": 1.84, "bonded": "C to 3 Ru; C to 1 Ru; O to 1 Ru"}, "after": {"eV_against_the_top_on_the_structures_mesh": -0.56, "parting_C1–C3_Å": 2.92, "bonded": "C to 3 Ru; C to 1 Ru; O to 1 Ru"}}, "at_the_top": {"bonds_to_the_slab_Å": {"C1–Ru(s)": [2.04, 2.07, 2.12], "C3–Ru(s)": [2.02], "O5–Ru(s)": [2.06]}, "own_bonds_Å": {"C1–H2": 1.1, "C1–C3": 1.84, "C3–H4": 1.11, "C3–O5": 1.29}, "bader_charge_e": -0.81, "bader_charges_e": {"C1": -0.53, "H2": 0.09, "C3": 0.6, "H4": 0.07, "O5": -1.04}, "work_function_eV": {"clean": 4.87, "with_it": 4.79}, "d_band_centre_of_the_bonded_atoms_when_clean_eV": -1.45, "largest_move_of_a_slab_atom_Å": 0.11, "wavenumbers_cm-1": "422i 157 221 363 383 424 515 545 604 785 881 1219 1245 2901 2963", "structure_Å": "C1 0.00 0.00 0.80; H2 0.66 -0.18 1.67; C3 -1.45 0.49 1.82; H4 -1.42 -0.09 2.77; O5 -1.66 1.75 1.95; Ru(s) 0.19 1.35 -0.72; Ru(s) 0.45 -1.44 -0.69; Ru(s) -1.90 -0.37 0.05; Ru(s) -2.15 2.40 0.05"}}, "run_times": ["a search for a fragment's poses with the learned potential PET-MAD (85 atoms): 492 s on 16 vCPUs (AMD EPYC).", "a search for a step's saddles with the learned potential PET-MAD (85 atoms): 848 s on 16 vCPUs (Intel Xeon).", "rev-vdW-DF2 search for a saddle and its ends in our DFT code, with the learned potential PET-MAD choosing the steps (85 atoms): 793 s on 16 vCPUs (AMD EPYC).", "rev-vdW-DF2 relaxation of a slab in our DFT code (80 atoms): 45 s on 16 vCPUs (AMD EPYC).", "rev-vdW-DF2 single point on a slab in our DFT code, with a search for lower electronic states, 3 runs (80 to 85 atoms): 29 to 407 s each on 16 vCPUs (AMD EPYC).", "r²SCAN+rVV10 single point on a slab in our DFT code, with a search for lower electronic states, 2 runs (80 to 85 atoms): 156 to 219 s each on 16 vCPUs (AMD EPYC).", "optB88-vdW single point on a slab in our DFT code, with a search for lower electronic states, 2 runs (80 to 85 atoms): 52 to 54 s each on 16 vCPUs (AMD EPYC).", "RPBE single point on a slab in our DFT code, with a search for lower electronic states, 2 runs (80 to 85 atoms): 37 to 52 s each on 16 vCPUs (AMD EPYC).", "searches for saddles and their ends with a learned potential, and not DFT (85 atoms): 10 s on one shared H100.", "rev-vdW-DF2 force constants of an adsorbate by finite differences in our DFT code (85 atoms): 611 s on 16 vCPUs (AMD EPYC)."]}